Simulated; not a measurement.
{"formula": "MoCrAl", "space_group": "I4mm", "property": "magnetic moments under pressure", "method": {"name": "r²SCAN, from cells of slightly less and more volume with the shape and atoms relaxed, at 0 K", "program": "dft", "known_error": "In our tests of r²SCAN on three strongly magnetic metals, the net moment's fall with pressure was within 12% of the measured one in two of them, but three times too small in YFe₂, and in 29 crystals whose d ln m/d ln V was 1 or more, another meta-GGA found no magnetic order in half, and typically differed by a factor of two in the rest."}, "notes": ["r²SCAN can give V, Cr or Mn moments that are too large, or that the real metal lacks, and may then make it far too soft. In one test, on ten metals in which a third or more of the atoms were of those elements and had at least 1 μB, three bulk moduli were 24 to 43% below the measured ones, and the rest within 18%.", "The remaining notes are on the crystal's structure and ground state.", "r²SCAN puts the magnetic metals Cr, Fe and Co too low in energy beside many of their compounds, so one that has been made can seem unstable, most of all where that element is among its competing phases.", "r²SCAN can give a metal moments that are too large, or that the real one lacks, and can choose the wrong order."], "values": {"log_moment_slope_with_log_volume": 2.87, "hydrostatic_bulk_modulus_GPa": 158}, "structure": {"cell": {"a": 3.114, "c": 8.843}, "sites": [["Mo", "2a", 0, 0, 0], ["Cr", "2a", 0, 0, 0.3541], ["Al", "2a", 0, 0, 0.6799]], "relaxed_in": "r²SCAN", "starting_structure": "a calculated one from the Alexandria database"}, "ground_state": {"method": "r²SCAN", "program": "dft", "energy_above_hull_meV_per_atom": 135, "magnetic_order": "antiferromagnetic"}, "notes_on_the_results": {"notes": ["With 2% less and more volume (steps of 0.02 in ln V), and the shape and atoms relaxed, in the same magnetic order, the pressure changes by +3.33 and −2.99 GPa, which is a bulk modulus of 158 GPa. Each 1% of volume changes a by 0.32% and c by 0.37%.", "The integral of the spin density's size, which is 1.03 μB per atom, changes by −5.61% when squeezed and by +5.85% when stretched, so d ln m/d ln V is 2.87."]}, "run_times": {"this_property": ["r²SCAN relaxation in a fixed cell, 5 runs (6 atoms, 968 k-points, spin-polarised): from 6 s to 11 s (both of those: 2 steps) on 16 vCPUs, summing to 37 s."]}}